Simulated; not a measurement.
{"formula": "AlPO4", "space_group": "P2/c", "property": "spin–orbit splittings at the band edges", "method": {"name": "r²SCAN with spin–orbit coupling", "program": "dft", "known_error": "In our tests on 11 semiconductors with no atom heavier than tellurium, r²SCAN's split-off energies were typically 5% under the measured ones (in Carrier and Wei, arXiv:cond-mat/0403409), while its gaps are usually too narrow, and its spin splittings have had only one test against measurement (Sakano et al., arXiv:1205.3005)."}, "notes": ["The bands, and so the gap, were made self-consistent with spin–orbit coupling, with no atom moved.", "The crystal has an inversion, which with time reversal keeps every level twofold, so no band's spins are split.", "Coordinates of k are in the reciprocal axes of the conventional cell.", "The remaining notes are on the crystal's structure and ground state.", "The gap in r²SCAN is typically 20 to 30% too narrow, by our tests."], "values": {"r²SCAN_gap_without_the_coupling_eV": 6.53, "r²SCAN_gap_with_the_coupling_eV": 6.53, "valence_top_at": "zone-boundary point k = (0, 0.5, 0)", "conduction_bottom_at": "Γ", "valence_spin_splitting_meV": 0, "valence_spin_splitting_coefficient_α_eV_Å": 0, "conduction_spin_splitting_meV": 0, "conduction_spin_splitting_coefficient_α_eV_Å": 0}, "measured": ["Measured on AlPO4 (phase not stated): optical gap 8.1 eV."], "structure": {"cell": {"a": 10.88, "b": 4.872, "c": 8.74, "beta": 90.26}, "sites": [["Al", "2e", 0, 0.0372, 0.25], ["Al", "4g", 0.3342, 0.2446, 0.9844], ["P", "2f", 0.5, 0.4623, 0.25], ["P", "4g", 0.1668, 0.2605, 0.5154], ["O", "4g", 0.0689, 0.2374, 0.3904], ["O", "4g", 0.1145, 0.1649, 0.6683], ["O", "4g", 0.205, 0.4395, 0.0307], ["O", "4g", 0.2809, 0.0916, 0.4731], ["O", "4g", 0.3977, 0.3546, 0.8127], ["O", "4g", 0.4473, 0.2777, 0.1247]], "relaxed_in": "r²SCAN", "starting_structure": "a measured one from the Crystallography Open Database"}, "ground_state": {"method": "r²SCAN", "program": "dft", "energy_above_hull_meV_per_atom": 0, "magnetic_order": "none"}, "notes_on_the_results": {"notes": ["Without the coupling, neither edge is a threefold level that lies clear of the other bands, so no split-off energy is given."]}, "run_times": {"this_property": ["r²SCAN+SOC single point with band energies (36 atoms, 24 k-points, with a search for the band edges over many further k-points): 29 s on 16 vCPUs (AMD EPYC)."]}}